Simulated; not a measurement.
{"molecule": "SiPh(OMe)3", "what": "How trimethoxy(phenyl)silane ionises, takes up an electron and breaks into ions, in the gas", "formula": "C9H14O3Si", "ligands": {"Ph": "phenyl", "OMe": "methoxo"}, "about": "Each species is calculated as one molecule in vacuum, in its lowest form found. Molecules are chosen to fill series, and some have never been made.", "series": ["The ions of MPh(OMe)3, in the gas", "The ions of Si(OMe)3X, in the gas", "The ions of SiPhX3, in the gas", "The ions of SiPh(OMe)ₙ, in the gas", "Ions by the loss of Ph from MPh(OMe)3, in the gas", "Ions by the loss of X from Si(OMe)3X, in the gas", "Ions by the loss of Ph from SiPhX3, in the gas", "Ions by the loss of Ph from SiPh(OMe)ₙ, in the gas", "Ions by the loss of OMe from MPh(OMe)3, in the gas", "Ions by the loss of OMe from Si(OMe)3X, in the gas", "Ions by the loss of X from SiPhX3, in the gas", "Ions by the loss of OMe from SiPh(OMe)ₙ, in the gas"], "method": {"program": "PySCF 2.15.1, with density fitting. Our own code converges most of its orbitals, by direct minimisation, moves the atoms, and does some of its sums in a faster order.", "structures": "Relaxed in ωB97X-D3(BJ) and def2-TZVP (def2-SVP on C and H past 12 atoms), with core potentials beyond Kr, and with diffuse s and p functions for an anion. Differences of its forces gave the harmonic vibrations. Hirshfeld's charges and spins rest on spherical, spin-restricted Hartree–Fock atoms in their ground configurations, with fractional fillings.", "search": "A neutral's shapes, conformers and spins were searched with the learned potential OrbMol-v2, and then with DFT. Each ion was relaxed in its likely spins, first in def2-SVP, from the neutral's structure, from forms that the potential proposed and, with up to 8 atoms, from stretched and bent ones. It's the lowest form that any start reached, even if its bonds changed. Other isomers weren't searched for, and may lie lower.", "energies": "Differences of single points on those structures, with all electrons and scalar relativity (X2C), in x2c-TZVPPall with diffuse s, p and d functions (on H, x2c-TZVPall with a diffuse s). Each electronic state is the lowest found in ωB97X-D3(BJ), and the other methods start from it. Open shells are unrestricted, and so is a singlet where that was found to lower it. The main method is ωB97M-V, whose VV10 term is added after convergence, and B2GP-PLYP is a double hybrid. Each species has the spin that is lowest in ωB97M-V, unless all three other functionals put another lower. PBE0, and r²SCAN more so, tend to spread a hole or an extra electron too widely, which makes such ions too stable. An anion counts only if it holds its electron, in ωB97M-V and at its own structure, since the energy of one that doesn't depends on the basis.", "shared_terms": "Every method's value includes the same spin–orbit shift, from two-component X2C with Boettger's screening, in a split-valence basis, with 30% exact and 70% non-collinear Slater exchange, whose spin part is scaled where a transition metal's spin would otherwise change. In tests that scaling itself lowered a state by up to 0.14 eV (2% of an ionisation energy), and which states had it isn't recorded. The shift can also miss much of a degenerate level's lowering, which matters most in small radicals of heavy metals. Adiabatic values and thresholds are for 0 K, with the same unscaled zero-point energies. Vertical ones have none. An affinity is positive where the anion lies below the neutral.", "neutrals_whose_search_was_refined_in_PBE0-D3(BJ)_in_dft": ["SiPh(OMe)3", "Si(OMe)3", "Ph", "SiPh(OMe)2", "OCH3"]}, "checks_against_measurements": ["On 58 measured vertical ionisation energies of main-group molecules (all closed-shell, and mostly halides, hydrides and organics), ωB97M-V is off by a mean of 0.14 eV (1.3%), which passes the limit of 3% that was set beforehand, as do its trends. It had no case like this one, so this counts as unchecked.", "On 34 measured adiabatic ionisation energies of main-group molecules (mostly small hydrides, halides and alkyls, and none of Ga, In, Sn or Zn), ωB97M-V is off by a mean of 0.16 eV (1.6%), which passes the limit of 3% that was set beforehand, as do its trends. It had no case like this one, so this counts as unchecked.", "On 16 measured thresholds of dissociative ionisation (of halomethanes, three hydrides and three carbonyls), ωB97M-V is off by a mean of 0.25 eV (2.1%), which passes the limit of 3% that was set beforehand, as do its trends. It had no case like this one, so this counts as unchecked.", "Vertical affinities and the other thresholds have no check of their own."], "check_of_the_search": "120 of these molecules, of up to 25 atoms, were drawn at random and calculated again from other starts, with twice the search. Of 63 main-group ones, 59 kept their ionisation energies and adiabatic affinity within 0.05 eV (about 0.5% of an ionisation energy), and in 1 a value changed by over 0.2 eV or only one search found the ion. Of 57 with a transition metal, 54 kept their ionisation energies and adiabatic affinity within 0.05 eV (about 0.5% of an ionisation energy), and in none a value changed by over 0.2 eV or only one search found the ion.", "check_in_a_second_code": "Psi4 1.11 repeated ωB97M-V's single points for 56 small molecules drawn at random, from its own first guess and with no search for the electronic state. Of 99 adiabatic ionisation energies and affinities, 88 agree within 0.02 eV (about 0.2% of an ionisation energy, or 1% of an affinity), and 9 differ by over 0.1 eV. In 8 of those Psi4's total energies are the higher, as they would be if it stopped in a higher state. The median difference is 0.3 meV. ", "ionisation": {"vertical_ionisation_energy": {"eV": {"ωB97M-V": 9.13, "PBE0-D3(BJ)": 8.99, "r²SCAN-D4": 8.71, "B2GP-PLYP-D3(BJ)": 9.16}, "agreement": "They agree on its sign, and span 0.45 eV (5% of ωB97M-V's).", "of_which_eV": {"spin–orbit": 0.0}}, "adiabatic_ionisation_energy": {"eV": {"ωB97M-V": 8.69, "PBE0-D3(BJ)": 8.61, "r²SCAN-D4": 8.44, "B2GP-PLYP-D3(BJ)": 8.74}, "agreement": "They agree on its sign, and span 0.30 eV (3% of ωB97M-V's).", "of_which_eV": {"zero-point": -0.07, "spin–orbit": 0.0}}, "the_ion's_relaxation_from_the_neutral's_structure_in_ωB97M-V_eV": -0.36, "the_orbital_that_is_emptied_in_ωB97M-V": {"percent_on": {"C 2p": 96}, "rms_radius_Å": 1.9, "without_that_electron_it_is_a": "doublet"}}, "attachment": {"notes": ["At the neutral's structure, SiPh(OMe)3⁻ isn't bound in these calculations, so no vertical affinity is given.", "The lowest form found of SiPh(OMe)3⁻ doesn't hold its electron in ωB97M-V."]}, "breaking": {"a_threshold_is": "The least energy that an electron has to bring, for two parts at rest in their lowest forms. An ion can appear later than that, since no barrier or rate of breaking is calculated, and attachment happens only at the molecule's resonances, which aren't calculated either. A negative threshold means that the step gives out energy. To break a bond into neutrals or an ion pair, an electron usually has to excite the molecule first, which can take several eV more than the energy given. Only the breaks that are listed were calculated, and another, such as one within a ligand or the loss of H2 or HX, may need less.", "breaks": [{"parts": [{"species": "Si(OMe)3", "name": "trimethoxosilicon", "spins": {"Si(OMe)3": "doublet", "Si(OMe)3⁺": "singlet", "Si(OMe)3⁻": "singlet"}, "in_ωB97M-V_eV": {"adiabatic ionisation energy": 5.95, "adiabatic electron affinity": 1.53}}, {"species": "Ph", "name": "phenyl radical", "spins": {"Ph": "doublet", "Ph⁺": "singlet", "Ph⁻": "singlet"}, "in_ωB97M-V_eV": {"adiabatic ionisation energy": 8.08, "adiabatic electron affinity": 1.12}}], "thresholds": [{"bond dissociation energy at 0 K": "SiPh(OMe)3 → Si(OMe)3 + Ph", "eV": {"ωB97M-V": 4.68, "PBE0-D3(BJ)": 4.41, "r²SCAN-D4": 4.21, "B2GP-PLYP-D3(BJ)": 4.61}, "agreement": "They agree on its sign, and span 0.47 eV (10% of ωB97M-V's).", "of_which_eV": {"zero-point": -0.15, "spin–orbit": 0.0}}, {"dissociative ionisation": "e⁻ + SiPh(OMe)3 → Si(OMe)3⁺ + Ph + 2 e⁻", "eV": {"ωB97M-V": 10.63, "PBE0-D3(BJ)": 10.58, "r²SCAN-D4": 10.43, "B2GP-PLYP-D3(BJ)": 10.59}, "agreement": "They agree on its sign, and span 0.20 eV (2% of ωB97M-V's).", "of_which_eV": {"zero-point": -0.09, "spin–orbit": 0.0}, "dissociation_energy_of_SiPh(OMe)3⁺_into_these_in_ωB97M-V_eV": 1.94}, {"dissociative ionisation": "e⁻ + SiPh(OMe)3 → Si(OMe)3 + Ph⁺ + 2 e⁻", "eV": {"ωB97M-V": 12.76, "PBE0-D3(BJ)": 12.66, "r²SCAN-D4": 12.45, "B2GP-PLYP-D3(BJ)": 12.78}, "agreement": "They agree on its sign, and span 0.33 eV (3% of ωB97M-V's).", "of_which_eV": {"zero-point": -0.21, "spin–orbit": 0.0}, "dissociation_energy_of_SiPh(OMe)3⁺_into_these_in_ωB97M-V_eV": 4.07}, {"dissociative attachment": "e⁻ + SiPh(OMe)3 → Si(OMe)3⁻ + Ph", "eV": {"ωB97M-V": 3.15, "PBE0-D3(BJ)": 3.11, "r²SCAN-D4": 2.99, "B2GP-PLYP-D3(BJ)": 3.32}, "agreement": "They agree on its sign, and span 0.33 eV (10% of ωB97M-V's).", "of_which_eV": {"zero-point": -0.22, "spin–orbit": 0.0}}, {"dissociative attachment": "e⁻ + SiPh(OMe)3 → Si(OMe)3 + Ph⁻", "eV": {"ωB97M-V": 3.56, "PBE0-D3(BJ)": 3.49, "r²SCAN-D4": 3.36, "B2GP-PLYP-D3(BJ)": 3.55}, "agreement": "They agree on its sign, and span 0.20 eV (6% of ωB97M-V's).", "of_which_eV": {"zero-point": -0.21, "spin–orbit": 0.0}}, {"ion pair": "e⁻ + SiPh(OMe)3 → Si(OMe)3⁺ + Ph⁻ + e⁻", "eV": {"ωB97M-V": 9.51, "PBE0-D3(BJ)": 9.66, "r²SCAN-D4": 9.57, "B2GP-PLYP-D3(BJ)": 9.53}, "agreement": "They agree on its sign, and span 0.15 eV (2% of ωB97M-V's).", "of_which_eV": {"zero-point": -0.16, "spin–orbit": 0.0}}]}, {"parts": [{"species": "SiPh(OMe)2", "name": "dimethoxo(phenyl)silicon", "spins": {"SiPh(OMe)2": "doublet", "SiPh(OMe)2⁺": "singlet", "SiPh(OMe)2⁻": "singlet"}, "in_ωB97M-V_eV": {"adiabatic ionisation energy": 5.55, "adiabatic electron affinity": 1.57}}, {"species": "OCH3", "name": "methoxy radical", "spins": {"OCH3": "doublet", "OCH3⁺": "singlet", "OCH3⁻": "singlet"}, "in_ωB97M-V_eV": {"adiabatic ionisation energy, to OCH3⁺ (rearranged)": 7.17, "adiabatic electron affinity": 1.46}, "notes": ["OCH3⁺ has 1 stretched or broken C–H bond (1.89 Å) and 1 new O–H contact at a bonding distance (0.98 Å).", "In the search's def2-SVP, the lowest form with the neutral's bonds is a triplet 3.5 eV higher, which may not be a minimum."]}], "thresholds": [{"bond dissociation energy at 0 K": "SiPh(OMe)3 → SiPh(OMe)2 + OCH3", "eV": {"ωB97M-V": 5.29, "PBE0-D3(BJ)": 4.94, "r²SCAN-D4": 4.89, "B2GP-PLYP-D3(BJ)": 5.25}, "agreement": "They agree on its sign, and span 0.40 eV (8% of ωB97M-V's).", "of_which_eV": {"zero-point": -0.21, "spin–orbit": 0.0}}, {"dissociative ionisation": "e⁻ + SiPh(OMe)3 → SiPh(OMe)2⁺ + OCH3 + 2 e⁻", "eV": {"ωB97M-V": 10.84, "PBE0-D3(BJ)": 10.67, "r²SCAN-D4": 10.67, "B2GP-PLYP-D3(BJ)": 10.84}, "agreement": "They agree on its sign, and span 0.17 eV (2% of ωB97M-V's).", "of_which_eV": {"zero-point": -0.16, "spin–orbit": 0.0}, "dissociation_energy_of_SiPh(OMe)3⁺_into_these_in_ωB97M-V_eV": 2.15}, {"dissociative ionisation": "e⁻ + SiPh(OMe)3 → SiPh(OMe)2 + OCH3⁺ (rearranged) + 2 e⁻", "eV": {"ωB97M-V": 12.47, "PBE0-D3(BJ)": 12.3, "r²SCAN-D4": 12.33, "B2GP-PLYP-D3(BJ)": 12.42}, "agreement": "They agree on its sign, and span 0.17 eV (1% of ωB97M-V's).", "of_which_eV": {"zero-point": -0.1, "spin–orbit": 0.0}, "dissociation_energy_of_SiPh(OMe)3⁺_into_these_in_ωB97M-V_eV": 3.77}, {"dissociative attachment": "e⁻ + SiPh(OMe)3 → SiPh(OMe)2⁻ + OCH3", "eV": {"ωB97M-V": 3.72, "PBE0-D3(BJ)": 3.6, "r²SCAN-D4": 3.6, "B2GP-PLYP-D3(BJ)": 3.88}, "agreement": "They agree on its sign, and span 0.28 eV (8% of ωB97M-V's).", "of_which_eV": {"zero-point": -0.28, "spin–orbit": 0.0}}, {"dissociative attachment": "e⁻ + SiPh(OMe)3 → SiPh(OMe)2 + OCH3⁻", "eV": {"ωB97M-V": 3.83, "PBE0-D3(BJ)": 3.56, "r²SCAN-D4": 3.5, "B2GP-PLYP-D3(BJ)": 3.75}, "agreement": "They agree on its sign, and span 0.33 eV (9% of ωB97M-V's).", "of_which_eV": {"zero-point": -0.24, "spin–orbit": 0.0}}, {"ion pair": "e⁻ + SiPh(OMe)3 → SiPh(OMe)2⁺ + OCH3⁻ + e⁻", "eV": {"ωB97M-V": 9.38, "PBE0-D3(BJ)": 9.3, "r²SCAN-D4": 9.28, "B2GP-PLYP-D3(BJ)": 9.34}, "agreement": "They agree on its sign, and span 0.10 eV (1% of ωB97M-V's).", "of_which_eV": {"zero-point": -0.19, "spin–orbit": 0.0}}]}], "notes": ["In ωB97M-V the lowest dissociative ionisation here is e⁻ + SiPh(OMe)3 → Si(OMe)3⁺ + Ph + 2 e⁻, at 10.63 eV. It's the lowest in the other methods too.", "In ωB97M-V the lowest dissociative attachment here is e⁻ + SiPh(OMe)3 → Si(OMe)3⁻ + Ph, at 3.15 eV. It's the lowest in the other methods too."]}, "structures": [{"species": "SiPh(OMe)3", "spin": "singlet", "in_ωB97X-D3(BJ)": {"parts": [{"part": "Si", "count": 1, "Hirshfeld_charge_e": 0.51}, {"part": "Ph", "count": 1, "distances_Å": {"Si–C": 1.853}, "Hirshfeld_charge_e": -0.08}, {"part": "OMe", "count": 3, "distances_Å": {"Si–O": 1.634}, "Hirshfeld_charge_e": -0.14}], "angles_degrees": {"C–Si–O": [107, 110, 114], "O–Si–O": [106, 108, 113]}, "zero_point_energy_eV": 6.039, "atoms_Å": "Si 0.000 0.000 0.000; C 0.718 0.386 2.708; C 1.124 1.123 3.823; C 1.410 2.483 3.690; C 1.292 3.102 2.443; C 0.882 2.362 1.332; C 0.588 0.994 1.448; H 0.505 -0.682 2.819; H 1.220 0.635 4.797; H 1.730 3.063 4.560; H 1.522 4.166 2.336; H 0.794 2.848 0.356; C -2.357 -0.858 0.930; O -1.624 -0.162 -0.064; H -3.425 -0.811 0.671; H -2.218 -0.396 1.924; H -2.049 -1.915 0.984; C 0.070 0.368 -2.645; O 0.477 0.782 -1.350; H 0.362 -0.678 -2.841; H -1.022 0.456 -2.763; H 0.563 1.015 -3.386; C 1.988 -1.785 0.122; O 0.594 -1.529 0.092; H 2.464 -1.508 -0.834; H 2.141 -2.862 0.292; H 2.486 -1.225 0.933"}}, {"species": "SiPh(OMe)3⁺", "spin": "doublet", "⟨S²⟩_in_ωB97M-V": 0.77, "starts_relaxed": {"by the learned potential": 36, "by DFT": 3}, "in_ωB97X-D3(BJ)": {"parts": [{"part": "Si", "count": 1, "Hirshfeld_charge_e": 0.54, "Hirshfeld_spin": 0.02}, {"part": "Ph", "count": 1, "distances_Å": {"Si–C": 1.897}, "Hirshfeld_charge_e": 0.69, "Hirshfeld_spin": 0.93}, {"part": "OMe", "count": 3, "distances_Å": {"Si–O": 1.608}, "Hirshfeld_charge_e": -0.08, "Hirshfeld_spin": 0.01}], "angles_degrees": {"C–Si–O": [103, 104, 108], "O–Si–O": [110, 114, 117]}, "zero_point_energy_eV": 5.968, "atoms_Å": "Si 0.000 0.000 0.000; C 1.218 2.464 0.993; C 1.479 3.396 1.964; C 1.048 3.155 3.308; C 0.347 1.971 3.661; C 0.087 1.040 2.688; C 0.485 1.276 1.317; H 1.531 2.620 -0.043; H 2.011 4.323 1.731; H 1.275 3.897 4.081; H 0.033 1.815 4.696; H -0.442 0.114 2.928; C -2.382 -1.355 -0.023; O -1.581 -0.194 0.217; H -2.710 -1.374 -1.074; H -3.267 -1.298 0.625; H -1.819 -2.273 0.204; C 0.147 0.266 -2.693; O 0.478 0.708 -1.373; H 0.593 0.969 -3.409; H 0.551 -0.741 -2.882; H -0.945 0.255 -2.834; C 2.045 -1.816 -0.130; O 0.769 -1.380 0.342; H 2.462 -1.116 -0.871; H 1.930 -2.807 -0.594; H 2.737 -1.901 0.720"}}], "run_times": ["ωB97X-D3(BJ) relaxations of a neutral species, with its vibrations, and its single points in four functionals and with spin–orbit coupling, and its ions at that structure, its Hartree–Fock orbitals and its dipole in small fields, in PySCF, 2 runs (22 to 27 atoms): 928 to 1,478 s each on 16 vCPUs (AMD EPYC, Intel Xeon).", "search over the ions' shapes, conformers and spins, with the learned potential OrbMol-v2, 5 runs (5 to 27 atoms): 34 to 242 s each on 4 vCPUs (AMD EPYC).", "ωB97X-D3(BJ) relaxations of a cation, with its vibrations, and its single points in four functionals and with spin–orbit coupling, in PySCF, 2 runs (22 to 27 atoms): 696 to 2,519 s each on 16 vCPUs (AMD EPYC).", "ωB97X-D3(BJ) relaxations of an anion, in PySCF (27 atoms): 1,557 s on 16 vCPUs (AMD EPYC).", "ωB97X-D3(BJ) relaxations of a neutral species, with its vibrations, and its single points in four functionals and with spin–orbit coupling, and its ions at that structure, its Hartree–Fock orbitals and its dipole in small fields, in PySCF (16 atoms): 677 s on 8 vCPUs (Intel Xeon).", "ωB97X-D3(BJ) relaxations of a cation, with its vibrations, and its single points in four functionals and with spin–orbit coupling, in PySCF (16 atoms): 380 s on 8 vCPUs (AMD EPYC).", "ωB97X-D3(BJ) relaxations of an anion, with its vibrations, and its single points in four functionals and with spin–orbit coupling, in PySCF (16 atoms): 639 s on 8 vCPUs (AMD EPYC).", "ωB97X-D3(BJ) relaxations of a neutral species, with its vibrations, and its single points in four functionals and with spin–orbit coupling, and its ions at that structure, its Hartree–Fock orbitals and its dipole in small fields, in PySCF, 2 runs (5 to 11 atoms): 64 to 1,164 s each on 4 vCPUs (AMD EPYC).", "ωB97X-D3(BJ) relaxations of a cation, with its vibrations, and its single points in four functionals and with spin–orbit coupling, in PySCF, 2 runs (5 to 11 atoms): 71 to 620 s each on 4 vCPUs (AMD EPYC).", "ωB97X-D3(BJ) relaxations of an anion, with its vibrations, and its single points in four functionals and with spin–orbit coupling, in PySCF, 2 runs (5 to 11 atoms): 70 to 691 s each on 4 vCPUs (AMD EPYC, Intel Xeon).", "ωB97X-D3(BJ) relaxations of an anion, with its vibrations, and its single points in four functionals and with spin–orbit coupling, in PySCF (22 atoms): 1,936 s on 16 vCPUs (AMD EPYC)."]}